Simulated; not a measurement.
{"series": "Capture at the levels of In_Hf–Y_Hf in monoclinic HfO₂", "what_changes": "the charge", "about": "These values are gathered from the members' own records, and the series may have further members that aren't given here. A pair of members is compared in the methods that have both. The methods disagree on it if two put it in opposite orders, each by more than any stated margin, and it's otherwise too close to tell if one is within that margin. Signs are counted likewise. A percentage is null where the mean size is within the margin. Agreement between methods doesn't show that they're right.", "quantities": [{"quantity": "the level above the valence band, in eV", "methods_and_checks": ["DFT, in supercells of 120 to 224 sites, with the screened hybrid HSE06, r²SCAN with 1/ε∞ of exact exchange (DD-r²SCAN), the middle-range hybrid HISS and plain r²SCAN. Each has its own band edges and its own curves, along the line between the two charges' minima. A small v is a vacancy. HSE06's levels passed their lab check, missing 55 measured ones, mostly in Si, Ge and GaN, by 0.13 eV on average (10% of the gap), while HISS's and r²SCAN's failed it. HSE06's differences within a host missed by 0.14 eV, nearly their own mean size, its only three in oxides were about 0.4 eV too shallow, and no gate oxide or silicon nitride was checked."], "members": [{"member": "(0/-1)", "note": "-1 is never the stable charge. Its own record has further notes.", "HSE06": 1.58}, {"member": "(-1/-2)", "note": "-1 is never the stable charge. Its own record has further notes.", "HSE06": 0.9, "DD-r²SCAN": 1.38, "HISS": 1.44, "r²SCAN": 0.24}]}, {"quantity": "the mean of the two charges' relaxation energies, in eV", "methods_and_checks": ["DFT, in supercells of 120 to 224 sites, with the screened hybrid HSE06, r²SCAN with 1/ε∞ of exact exchange (DD-r²SCAN), the middle-range hybrid HISS and plain r²SCAN. Each has its own band edges and its own curves, along the line between the two charges' minima. A small v is a vacancy. These missed their lab check: 20 in HSE06, mostly in GaN, were too large by 0.17 eV on average (53% of their mean), as an offset and not a factor, though changes within a host were good to 28%."], "members": [{"member": "(0/-1)", "note": "-1 is never the stable charge. Its own record has further notes. In HSE06 the relaxation energy of In_Hf–Y_Hf(0) is from a calculated point that the curves leave out, where the carrier has partly spread.", "HSE06": 3.29}, {"member": "(-1/-2)", "note": "-1 is never the stable charge. Its own record has further notes. HSE06's, DD-r²SCAN's and r²SCAN's rest on an extended curve.", "HSE06": 1.3, "DD-r²SCAN": 1.37, "HISS": 1.48}]}, {"quantity": "the classical barrier to capturing an electron, in eV, where the level is in the gap and the curves give one under 2.5", "methods_and_checks": ["DFT, in supercells of 120 to 224 sites, with the screened hybrid HSE06, r²SCAN with 1/ε∞ of exact exchange (DD-r²SCAN), the middle-range hybrid HISS and plain r²SCAN. Each has its own band edges and its own curves, along the line between the two charges' minima. A small v is a vacancy. These missed their lab check: half of 16 in HSE06 were 0.12 to 2.3 eV where the measured activation energy is under 0.09, so a high one doesn't show that the real capture is slow."], "members": [{"member": "(0/-1)", "note": "-1 is never the stable charge. Its own record has further notes. HSE06's rests on an extended curve.", "HSE06": 0.0}, {"member": "(-1/-2)", "note": "-1 is never the stable charge. Its own record has further notes."}]}, {"quantity": "the classical barrier to capturing a hole, in eV, where the level is in the gap and the curves give one under 2.5", "methods_and_checks": ["DFT, in supercells of 120 to 224 sites, with the screened hybrid HSE06, r²SCAN with 1/ε∞ of exact exchange (DD-r²SCAN), the middle-range hybrid HISS and plain r²SCAN. Each has its own band edges and its own curves, along the line between the two charges' minima. A small v is a vacancy. These missed their lab check: half of 16 in HSE06 were 0.12 to 2.3 eV where the measured activation energy is under 0.09, so a high one doesn't show that the real capture is slow."], "members": [{"member": "(0/-1)", "note": "-1 is never the stable charge. Its own record has further notes."}, {"member": "(-1/-2)", "note": "-1 is never the stable charge. Its own record has further notes. HSE06's, DD-r²SCAN's and r²SCAN's rest on an extended curve.", "HSE06": 0.02, "DD-r²SCAN": 0.0, "HISS": 0.0, "r²SCAN": 0.08}]}]}